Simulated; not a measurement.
{"formula": "V2MoB4", "space_group": "Immm", "property": "relaxed structure and formation energy", "method": {"name": "r²SCAN", "program": "our DFT code", "known_error": "On alloys and other crystals with few anions or none in our tests, it missed measured formation enthalpies by 0.05 eV per atom and volumes by 1.5% on average. Its competing phases and elements may have used any of our builds. Put on one zero, their energies agreed within 0.13 meV per atom in nine of ten, but about one magnetic run in fifty ended in another state."}, "notes": ["A learned potential took the relaxation's first steps, and DFT finished it. No distortion of lower symmetry was looked for, except any that an order of spins or orbitals brings, so the crystal may be unstable against one.", "The hull is built from a list of measured and predicted phases of these elements, in the same method. Most of those were relaxed by a learned potential and then loosely by DFT, which in a few left the potential's cell as it was.", "In our tests the cohesive energies of 22 transition metals missed by 0.4 eV per atom on average, and a compound carries its elements' errors in proportion.", "The states at the Fermi level are averaged over about 0.1 eV.", "A label such as B1 counts that element's sites, in the structure's order.", "The formation energy is relative to bcc V, bcc Mo and α-rhombohedral B.", "Our list of phases has no other structure of this formula, so none was compared."], "values": {"formation_energy_eV_per_atom": -0.705, "energy_above_hull_meV_per_atom": 52, "cohesive_energy_eV_per_atom": 6.38, "band_gap_eV": 0.0, "states_at_fermi_level_per_eV_per_atom": 0.37, "unenhanced_sommerfeld_coefficient_mJ_per_K2_per_mol_of_atoms": 0.87, "density_g_per_cm3": 6.47, "volume_Å3_per_atom": 8.84, "magnetic_order": "none", "dimensions_of_bonding": 3, "is_polar": false, "nearest_neighbours_Å": {"B–B": 1.79, "V–B": 2.21, "Mo–B": 2.34}, "neighbours": {"V": "7 B (2 at 2.21, 4 at 2.24 and 1 at 2.29 Å), 8 V (4 at 2.73, 2 at 3.01 and 2 at 3.09 Å) and 2 Mo at 2.91 Å", "Mo": "12 B (8 at 2.34 and 4 at 2.43 Å), 4 V at 2.91 Å and 4 Mo (2 at 3.01 and 2 at 3.09 Å)", "B1": "2 B at 1.79 Å (115° apart), 5 V (4 at 2.24 and 1 at 2.29 Å) and 2 Mo at 2.43 Å", "B2": "3 B (2 at 1.79 and 1 at 1.83 Å), 2 V at 2.21 Å and 4 Mo at 2.34 Å"}, "lowest_mixture_of_other_formulas": [{"formula": "V3B4", "space_group": "P-4m2", "share_of_atoms": 0.5, "formation_energy_eV_per_atom": -0.882, "structure_is_from": "our own calculations"}, {"formula": "MoB", "space_group": "I4_1/amd", "share_of_atoms": 0.286, "formation_energy_eV_per_atom": -0.525, "structure_is_from": "the Materials Project"}, {"formula": "VB2", "space_group": "P6/mmm", "share_of_atoms": 0.214, "formation_energy_eV_per_atom": -0.774, "structure_is_from": "the Materials Project"}], "energy_above_that_mixture_meV_per_atom": 52}, "structure": {"cell": {"a": 3.009, "b": 3.087, "c": 13.321}, "sites": [["V", "4i", 0, 0, 0.1873], ["Mo", "2b", 0, 0.5, 0.5], ["B", "4i", 0, 0, 0.359], ["B", "4j", 0.5, 0, 0.4313]], "relaxed_in": "r²SCAN", "before_relaxation": {"source": "a calculated one from the Alexandria database", "space_group": "Immm", "cell": {"a": 3.022, "b": 3.103, "c": 13.386}, "sites": [["V", "4i", 0, 0, 0.1875], ["Mo", "2b", 0, 0.5, 0.5], ["B", "4i", 0, 0, 0.3595], ["B", "4j", 0.5, 0, 0.4312]]}}, "repeats": [{"of": "relaxation and ground state", "report": ["VASP relaxed V₂MoB₄ again in r²SCAN, from our DFT code's structure but with its own starting spins, with VASP's own PAW files and energies of the elements. Our DFT code's values are in brackets.", "It has space group Immm, with a = 3.009 Å (3.009 Å), b = 3.088 Å (3.087 Å), c = 13.321 Å (13.321 Å), and no atom shifted by more than 0.002 Å within the cell.", "Formation energy: −0.709 eV per atom (−0.705).", "Volume: 8.84 Å³ per atom (8.84).", "Gap: 0.00 eV (0.00)."], "run_times": {"this_calculation": ["The learned potential PET-OMat, finite-difference Hessian to precondition DFT's relaxation, 2 runs (7 atoms): 10 to 11 s each on 4 vCPUs (AMD EPYC)."]}}], "notes_on_the_results": {"notes": ["The relaxed crystal is itself among the listed phases, one built by analogy.", "No lower state came from starting with parallel or opposed spins."]}, "run_times": {"relaxation_and_ground_state": ["The learned potential PET-OMat, first guess at the structure, which DFT may not use (7 atoms): 10 s on 4 vCPUs (AMD EPYC).", "Our DFT code, r²SCAN single point, 9 runs: from 5 s (7 atoms, 512 k-points, spin-polarised, light settings) to 19 s (14 atoms, 256 k-points, spin-polarised, light settings) on 4 vCPUs (AMD EPYC), summing to 95 s.", "Our DFT code, r²SCAN single point, 3 runs (14 atoms, spin-polarised, light settings): from 7 s (256 k-points) to 12 s (288 k-points) on 16 vCPUs (AMD EPYC), summing to 27 s.", "Our DFT code, r²SCAN relaxation (7 atoms, 576 k-points, 6 steps): 12 s on 4 vCPUs (AMD EPYC).", "Our DFT code, r²SCAN relaxation (7 atoms, 1,600 k-points, 4 steps): 10 s on 16 vCPUs (AMD EPYC).", "Our DFT code, r²SCAN single point with band energies (7 atoms, 675 k-points, bands at 534 k-points): 6 s on 16 vCPUs (AMD EPYC).", "Together these used 19 vCPU-minutes."]}}